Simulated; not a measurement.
{"formula": "Ba3Sr4O7", "space_group": "Immm", "property": "surface energy and band edges", "of": {"face": "(0 0 1)", "termination": "half a plane of BaO, with SrO at 1.92 Å beneath it as cut"}, "method": {"name": "r²SCAN on a slab, with HSE06 for the band edges that are marked so", "program": "dft", "known_error": "In our tests on ten faces, ionisation energies were on average 0.4 eV off in HSE06 and 0.8 in r²SCAN, and up to 1.1 and 1.7 too low (MgO), and seven faces' affinities 0.3 and 0.4 eV off on average, and up to 0.9 and 1.2; the surface energy is untested."}, "notes": ["The cut leaves half of one plane on each side, and a face that ends in a whole plane can have very different values.", "The cut breaks 10.0 Ba–O (2.71 Å) and 10.0 Sr–O (2.67 Å) bonds per nm², for the two new faces together.", "The slab is bare and stoichiometric. A learned potential (PET-OMat) chose its cut and starting positions, from which r²SCAN relaxed it, with its middle held. A reconstruction may have been missed.", "The remaining notes are on the crystal's structure and ground state.", "The gap in r²SCAN is typically 20 to 30% too narrow, by our tests."], "values": {"surface_energy_J_per_m2": 0.68, "ionisation_energy_eV": 3.12, "electron_affinity_eV": 0.24, "ionisation_energy_hse06_eV": 3.75, "electron_affinity_hse06_eV": -0.11, "tensile_surface_stress_averaged_over_directions_N_per_m": 0.7, "outer_atoms_move_out_from_slab_middle_A": {"O": -0.4, "Ba": -0.08}}, "structure": {"cell": {"a": 3.763, "b": 5.336, "c": 26.466}, "sites": [["Ba", "2a", 0, 0, 0], ["Ba", "4i", 0, 0, 0.1451], ["Sr", "4i", 0, 0, 0.2852], ["Sr", "4i", 0, 0, 0.4282], ["O", "2d", 0.5, 0, 0.5], ["O", "4j", 0.5, 0, 0.0735], ["O", "4j", 0.5, 0, 0.2221], ["O", "4j", 0.5, 0, 0.3597]], "relaxed_in": "r²SCAN", "starting_structure": "a calculated one from the Materials Project", "slab": {"atoms": 56, "thickness_A": 26.5, "surface_cell": {"a": 5.34, "b": 7.53, "gamma": 90.0}}}, "ground_state": {"method": "r²SCAN", "program": "dft", "energy_above_hull_meV_per_atom": 36, "magnetic_order": "none"}, "run_times": {"this_property": ["The learned potential PET-OMat, first guess at the structure, which DFT may not use (14 atoms): 6 s on 4 vCPUs (Intel Xeon).", "The learned potential PET-OMat, screening and relaxations of candidate slabs, 3 runs (at most 128 atoms): from 42 s (1 face) to 4.5 min (15 faces) on 16 vCPUs (Intel Xeon), summing to 6.5 min.", "r²SCAN relaxation in a fixed cell (56 atoms, 3 k-points, cell with vacuum, 4 steps): 24 s on 16 vCPUs (AMD EPYC).", "r²SCAN single point (56 atoms, 8 k-points, cell with vacuum): 48 s on 16 vCPUs (Intel Xeon).", "r²SCAN single point, 3 runs: from 15 s (28 atoms, 30 k-points) to 30 s (14 atoms, 72 k-points) on 4 vCPUs, summing to 66 s.", "r²SCAN relaxation in a fixed cell, 7 runs (cell with vacuum): from 12 s (28 atoms, 9 k-points, 4 steps) to 88 s (84 atoms, 6 k-points, 7 steps) on 16 vCPUs, summing to 5.5 min.", "r²SCAN single point, 8 runs (cell with vacuum): from 13 s (56 atoms, 2 k-points) to 56 s (84 atoms, 8 k-points) on 16 vCPUs (AMD EPYC), summing to 3.9 min.", "r²SCAN single point, 2 runs (28 atoms, cell with vacuum): 22 s (6 k-points) and 38 s (12 k-points) on 4 vCPUs (AMD EPYC).", "r²SCAN single point (56 atoms, 6 k-points, cell with vacuum): 3 s on one H100 GPU.", "r²SCAN single point with band energies, 4 runs (cell with vacuum): from 43 s (56 atoms, 12 k-points, bands at 22 k-points) to 1.9 min (84 atoms, 6 k-points, bands at 17 k-points) on 16 vCPUs (AMD EPYC), summing to 6.0 min.", "r²SCAN single point with band energies, 2 runs (14 atoms, bands at 1 k-point): 8 s (48 k-points) and 11 s (49 k-points) on 4 vCPUs (AMD EPYC).", "HSE06 single point with band energies (14 atoms, 49 k-points, bands at 3 k-points): 17 s on 16 vCPUs (AMD EPYC).", "HSE06 single point, 4 runs (cell with vacuum): from 19 s (28 atoms, 6 k-points) to 91 s (56 atoms, 3 k-points) on 16 vCPUs (AMD EPYC), summing to 3.6 min.", "Together these used 7.4 vCPU-hours and 3 s of an H100.", "These runs were for 4 cuts of its faces together."]}}